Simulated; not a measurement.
{"material": "amorphous Ge₇₂Si₁₅Bi₁₃ oxide", "nominal_atomic_percent": {"Bi": 4.43, "Ge": 24.53, "O": 65.93, "Si": 5.11}, "how_its_cells_were_made": "The learned potential PET-MAD-S 1.6 cooled 6 melts of about 98 atoms (starting temperature 3500 to 4100 K) at 76 to 91 K/ps, with its pressure corrected to DFT's, to 45% of their starting temperature, and then to 300 K in a few ps. VASP, in r²SCAN+rVV10 without spin, then relaxed each glass's atoms and volume at 0 K. Springs kept the hot anions from pairing. So fast a quench leaves more disorder than a real glass has, and the composition may really crystallise or unmix.", "cell": "Number 3 of 6. One cell's values scatter about the glass's.", "atoms_in_the_cell": {"Bi": 4, "Ge": 24, "O": 64, "Si": 5}, "structure": {"method": "A learned potential's quench, last relaxed in r²SCAN+rVV10 by our DFT code.", "cubic_cell_side_angstrom": 11.709, "positions_angstrom": {"Bi": [[0.95, 2.1, 6.78], [11.53, 1.29, 1.29], [7.63, 10.49, 11.3], [4.2, 0.36, 4.64]], "Ge": [[3.57, 10.72, 11.12], [1.34, 11.35, 9.0], [10.29, 1.09, 4.53], [2.23, 2.47, 3.36], [8.37, 2.61, 11.06], [4.62, 3.55, 1.54], [0.15, 4.71, 0.19], [7.05, 7.27, 0.65], [2.06, 8.48, 0.72], [5.22, 1.62, 10.75], [10.01, 1.23, 8.8], [9.08, 5.52, 10.66], [4.91, 9.44, 8.74], [0.09, 7.0, 2.41], [7.89, 11.69, 3.01], [8.91, 2.74, 6.89], [2.65, 9.37, 6.7], [4.26, 0.89, 7.9], [9.17, 4.75, 4.85], [7.42, 8.56, 7.22], [1.15, 6.72, 6.94], [7.55, 9.47, 4.86], [10.03, 7.22, 8.22], [7.71, 3.01, 2.38]], "O": [[3.2, 10.47, 5.5], [10.13, 4.94, 0.21], [0.82, 5.83, 1.36], [1.58, 9.96, 7.96], [11.12, 6.84, 6.92], [0.41, 6.44, 4.02], [4.2, 9.27, 10.33], [9.85, 1.87, 10.46], [4.03, 8.62, 7.51], [2.57, 10.15, 0.71], [2.5, 1.68, 4.91], [6.46, 8.35, 5.73], [8.55, 4.14, 3.36], [10.87, 4.31, 5.02], [8.4, 7.19, 7.62], [10.09, 5.86, 9.29], [2.51, 0.75, 7.69], [0.22, 10.58, 10.18], [4.95, 0.03, 11.51], [10.8, 1.99, 3.13], [1.42, 5.21, 6.07], [3.37, 6.11, 10.65], [9.01, 2.03, 5.29], [1.83, 8.01, 5.99], [10.52, 8.72, 8.89], [0.19, 0.96, 8.57], [6.57, 8.89, 8.73], [0.55, 3.1, 0.6], [9.59, 9.76, 11.16], [8.79, 2.62, 1.06], [3.94, 2.74, 2.92], [3.49, 7.59, 1.15], [4.36, 2.75, 0.02], [6.76, 8.96, 0.71], [1.42, 3.97, 3.71], [1.4, 7.83, 10.93], [8.41, 4.35, 6.39], [1.69, 1.26, 2.25], [7.13, 1.57, 3.18], [8.0, 4.17, 10.37], [9.38, 11.42, 3.92], [8.21, 11.42, 1.36], [4.72, 2.04, 9.14], [7.55, 6.69, 2.23], [8.95, 6.45, 4.56], [8.31, 1.68, 8.13], [4.97, 1.23, 6.36], [1.86, 6.7, 8.52], [5.04, 11.16, 8.51], [10.09, 7.21, 2.22], [0.9, 5.19, 10.4], [3.76, 5.04, 1.38], [6.72, 10.76, 4.0], [6.32, 3.84, 1.73], [6.97, 1.58, 10.89], [5.66, 6.37, 0.15], [9.65, 11.21, 8.97], [0.88, 8.5, 2.01], [8.5, 8.78, 3.59], [8.24, 6.96, 11.1], [10.51, 2.68, 7.68], [2.62, 0.08, 10.14], [11.54, 0.71, 5.67], [8.35, 9.86, 6.41]], "Si": [[1.87, 6.47, 10.12], [10.44, 10.05, 9.83], [4.08, 6.29, 0.39], [8.77, 7.24, 3.15], [0.61, 4.97, 4.66]]}}, "density": {"method": "The volume that VASP's r²SCAN+rVV10 gave after the learned potential's quench.", "known_error": "It was 4% from the measured density (root mean square) in 45 oxide glasses and dense films.", "g_per_cm3": 3.87}, "thermal_conductivity": {"method": "Calculated by the harmonic theory of Allen and Feldman, in r²SCAN+rVV10 without spin, by our plane-wave PAW DFT code. That relaxed the cell's atoms again at its volume, to 0.003 eV/Å, and found its force constants by perturbation theory, at 500 eV and Γ. They were interpolated to 4×4×4 wavevectors, with the long-ranged forces of the Born charges. A mode's diffusivity sums its couplings to the others by the heat flux, and we gave that sum's delta function a Gaussian's standard deviation of 1.2 meV, which is four spacings of the lower half of the modes. The modes have Bose–Einstein statistics, and the structure is frozen at every temperature. Anharmonicity, the long free paths of sound waves, any electrons' heat and a film's interfaces are left out.", "known_error": "It usually reads low, and it failed its check on films. For about 55 bulk oxide glasses at room temperature, it gave a median 0.8 of the measured value, and 0.65 to 1.1 for eight in ten. About a quarter of those were measured as diffusivities, which we multiplied by our own heat capacities. For 19 oxide and nitride films the median was 0.8 too, but that range was 0.5 to 1.6, and it predicted the changes between one laboratory's films no better than assuming none. In–Zn and In–Ga–Zn oxides read 0.45 to 0.75, and no oxide of Hf or Zr could be checked. Other temperatures are nearly unchecked, and the cold values can be much lower still, as Si₃N₄'s was at 100 K.", "at_300_k_w_per_m_k": 0.481, "along_x_y_and_z_at_300_k_w_per_m_k": [0.48, 0.489, 0.475], "by_temperature_w_per_m_k": {"100 K": 0.302, "150 K": 0.38, "200 K": 0.427, "250 K": 0.458, "300 K": 0.481, "400 K": 0.512, "500 K": 0.53, "600 K": 0.542}}, "dielectric_response": {"method": "Perturbation theory in r²SCAN+rVV10 by our DFT code, on a shifted 2×2×2 mesh, with the ions' part from the harmonic modes at Γ. One soft mode can dominate that part in a cell.", "known_error": "These weren't themselves checked against measurements. In 356 oxide cells both constants were a median 2% above those of a method in VASP, whose static constant erred by about 25% against measured oxides. That one was 1.6 to 1.8 times too high for five of nine films with much La or Zr, and only 0.4 to 0.6 of the four highest measured constants, those of Nb₂O₅, SrTa₂O₆, LaLuO₃ and a bismuth borate.", "electronic_dielectric_constant": 2.66, "static_dielectric_constant": 5.79, "mean_born_charges_e": {"Bi": 3.32, "Ge": 3.26, "O": -1.69, "Si": 3.3}}, "run_times": ["r²SCAN+rVV10 relaxation, perturbation theory with a field and Allen–Feldman sums in our DFT code (97 atoms): 742 s on 16 vCPUs (AMD EPYC)."]}